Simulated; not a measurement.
{"formula": "BaNd2ZnO5", "space_group": "I4/mcm", "property": "the electronic and static permittivities, Born charges and optical vibrations at Γ", "method": {"name": "the dielectric response, starting from the crystal as relaxed in r²SCAN0", "program": "our DFT code", "run_in": "r²SCAN0", "as_run": ["Our DFT code calculated the response to a field and the vibrations at Γ by perturbation theory in r²SCAN0, for the relaxed crystal. The force constants come from a coarser k-mesh than usual, and are corrected by the change that r²SCAN shows between the two."], "by_quantity": ["birefringence: r²SCAN0, of the electrons alone, at long wavelengths; in size", "refractive index: r²SCAN0, of the electrons alone, at long wavelengths"], "in_general": "Perturbation theory gives the electronic permittivity and, except in most magnets, the Born charges. Where it can't take the ground state's functional, another stands in. Harmonic vibrations give the ions' part. Against measurements, r²SCAN's electronic permittivity was typically 5% off (HSE06's 2%), at worst 31% high or 66% low, and the top frequency 3%. Across 120 crystals, r²SCAN's static permittivity was typically 4% off below 20, and 21% above. Our DFT code gives the electrons' response and force constants. A repeat uses VASP. Our own scripts take slopes where runs give only forces or Berry phases, impose symmetry and sum rules, find the modes, and apply Gonze and Lee's formulas.", "caveats": ["Our PAW files hold the 4f electrons of Nd in the core, as those of a trivalent ion, so its 4f moments and levels are left out unless a method treats that shell by name."]}, "notes": ["Our DFT code calculated the response to a field and the vibrations at Γ by perturbation theory in r²SCAN0, for the relaxed crystal. The force constants come from a coarser k-mesh than usual, and are corrected by the change that r²SCAN shows between the two."], "structure": {"cell": {"a": 6.746, "c": 11.504}, "sites": [["Ba", "4a", 0, 0, 0.25], ["Nd", "8h", 0.1724, 0.6724, 0], ["Zn", "4b", 0, 0.5, 0.25], ["O", "4c", 0, 0, 0], ["O", "16l", 0.1439, 0.6439, 0.3688]], "relaxed_in": "r²SCAN0", "starting_structure": "a measured one from the Crystallography Open Database"}, "values": {"electronic_permittivity": 3.97, "static_permittivity": 22.2, "refractive_index": 1.993, "birefringence": 0.017, "lowest_optical_vibration_at_Γ_in_cm⁻¹": 78, "highest_vibration_at_Γ_without_the_longitudinal_shift_in_cm⁻¹": 672, "highest_vibration_at_Γ_with_the_longitudinal_shift_in_cm⁻¹": 682}, "notes_on_the_results": {"notes": ["Electronic permittivity ε∞, with the ions held: 4.00 in the plane of a and b and 3.93 along c, with a mean of 3.97. Well below the gap and above the vibrations, the mean gives a refractive index of 1.993, and the birefringence is 0.017, with the lower index for a field along c.", "Born charges in e, as means over directions: Ba +2.67 (principal values +2.50, +2.50 and +3.02), Nd +3.93 (principal values +3.48, +3.95 and +4.36), Zn +2.01 (principal values +1.73, +1.73 and +2.59), O1 −2.60 (principal values −2.89, −2.89 and −2.03), O2 −2.48 (principal values −2.98, −2.27 and −2.21).", "Static permittivity, with the ions free and the cell held: 22.8 in the plane of a and b and 20.9 along c, with a mean of 22.2. Of the 18.2 that the ions add to the mean, 5.04 comes from the vibration at 187 cm⁻¹ (kinetic energy 50% Nd and 38% O), 2.61 from that at 215 cm⁻¹ (55% O and 33% Zn) and 2.49 from that at 111 cm⁻¹ (71% Ba and 13% O). The lowest vibration that adds 0.1 or more is at 103 cm⁻¹ (69% Ba and 28% Nd), and adds 0.47. The polar vibrations' mean frequency, weighted by what each adds and taken over inverse squares, is 172 cm⁻¹.", "Optical vibrations at Γ, without the longitudinal shift, run from 78 to 672 cm⁻¹, and number 51. The lowest one's kinetic energy is 78% Ba and 20% Nd, and the highest one's 100% O. With the field that a long polar wave brings, the highest frequency in any direction is 682 cm⁻¹, and that vibration's kinetic energy is 88% O."]}, "run_times": {"this_calculation": ["Our DFT code, r²SCAN0 DFPT Γ-point phonons with their ground state (18 atoms, 16 k-points): 9.9 min on 16 vCPUs (AMD EPYC).", "Our DFT code, r²SCAN DFPT Γ-point phonons with their ground state, 2 runs (18 atoms): 74 s (16 k-points) and 1.9 min (32 k-points) on 16 vCPUs (AMD EPYC).", "Our DFT code, r²SCAN0 single point (18 atoms, 16 k-points): 23 s on 16 vCPUs (AMD EPYC).", "Our DFT code, r²SCAN0 DFPT permittivity and Born charges with their ground state (18 atoms, 16 k-points): 7.1 min on 16 vCPUs (Intel Xeon).", "Together these used 5.5 vCPU-hours."]}}